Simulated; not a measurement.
{"formula": "Au2ZnSn2", "space_group": "P2_1/m", "property": "plasma frequency and Fermi velocity", "method": {"name": "r²SCAN", "program": "The DFT code and BoltzTraP2 26.3.1", "known_error": "In our tests on 28 metals, its plasma frequencies missed the measured ones by 13% in the median and were mostly too high, most of all in the magnets Fe and FeSn, at 1.7 and 2.6 times the measured."}, "notes": ["BoltzTraP2 interpolated the bands from 15873 irreducible k-points. The sums over the Fermi surface are at 300 K, without spin–orbit coupling. The plasma frequency is Drude's, unscreened. All electrons are taken to have one mean free path λ, which isn't calculated. Correlations that make electrons heavier are left out."], "values": {"plasma_frequency_eV": 6.65, "rms_fermi_velocity_1e5_m_per_s": 9.94, "resistivity_times_mean_free_path_1e-16_ohm_m2": 11.7, "lowest_plasma_frequency_eV": 5.91, "highest_plasma_frequency_eV": 7.15, "resistivity_times_mean_free_path_along_best_axis_1e-16_ohm_m2": 10.4, "resistivity_times_mean_free_path_along_worst_axis_1e-16_ohm_m2": 14.3}, "structure": {"cell": {"a": 5.831, "b": 4.111, "c": 8.783, "beta": 92.19}, "sites": [["Au", "2e", 0.0647, 0.25, 0.2323], ["Au", "2e", 0.2831, 0.25, 0.6622], ["Zn", "2e", 0.0876, 0.25, 0.9311], ["Sn", "2e", 0.5222, 0.25, 0.1428], ["Sn", "2e", 0.7437, 0.25, 0.57]], "relaxed_in": "r²SCAN", "starting_structure": "a calculated one from the Alexandria database"}, "ground_state": {"method": "r²SCAN", "program": "dft", "energy_above_hull_meV_per_atom": 80, "magnetic_order": "none"}, "notes_on_the_results": {"notes": ["The plasma frequency is 7.15 eV along b, 6.82 at 3° from [101] and 5.91 at 20° from [10−1], with a root mean square of 6.65. On their own k-mesh, these sums have 0.36 states per eV and atom at the Fermi level.", "The resistivity times λ is 10.4 × 10⁻¹⁶ Ω m² along b, 11.1 at 2° from [101] and 14.3 at 21° from [10−1], with a harmonic mean of 11.7."]}, "run_times": {"this_property": ["r²SCAN single point with band energies, 28 runs (10 atoms, 210 k-points): from 14 s (bands at 104 k-points) to 52 s (bands at 1,221 k-points) on 16 vCPUs, summing to 14 min.", "BoltzTraP2, band interpolation and Boltzmann transport, 4 runs (10 atoms, 8 bands): from 11 s (104 irreducible k-points) to 30 s (1,955 irreducible k-points) on 4 vCPUs (Intel Xeon), summing to 75 s.", "BoltzTraP2, band interpolation and Boltzmann transport, 2 runs (10 atoms, 8 bands): 86 s (5,536 irreducible k-points) and 13 min (15,873 irreducible k-points) on 32 vCPUs.", "Together these used 12 vCPU-hours."]}}